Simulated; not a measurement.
{"formula": "LiCaAlF6", "space_group": "P-31c", "property": "the elastic constants, and the bulk, shear and Young's moduli", "method": {"name": "small strains, starting from the crystal as relaxed in BLYP", "program": "our DFT code", "run_in": "BLYP", "as_run": ["Our DFT code strained the relaxed crystal, in BLYP."], "in_general": "The cell is strained slightly along each independent direction, its atoms are relaxed, and the elastic constants are read from the stresses, in the ground state's own method and magnetic order. The moduli are Hill's means for a dense polycrystal at 0 K. They say how a perfect crystal gives at first, and nothing of when it yields or breaks. Our DFT code, VASP or ABINIT gives the forces and stresses, and our own scripts fit the constants to them. Outside our DFT code they also relax the atoms, and they correct VASP's stress for its cutoff."}, "notes": ["Our DFT code strained the relaxed crystal, in BLYP."], "values": {"bulk_modulus_in_GPa": 64, "shear_modulus_in_GPa": 35, "Young's_modulus_in_GPa": 89}, "structure": {"cell": {"a": 5.105, "c": 9.809}, "sites": [["Li", "2c", "1/3", "2/3", 0.25], ["Ca", "2b", 0, 0, 0], ["Al", "2d", "2/3", "1/3", 0.25], ["F", "12i", 0.0313, 0.3757, 0.6436]], "relaxed_in": "BLYP", "starting_structure": "a measured one from the Crystallography Open Database"}, "notes_on_the_results": {"notes": ["Elastic constants in GPa (atoms relaxed under strains of about 1%, x along a and y in the plane of a and b): C₁₁ = 109, C₁₂ = 38.5, C₁₃ = 45.0, C₃₃ = 101, C₄₄ = 45.0, C₁₅ = 15.4.", "A polycrystal, by Hill's mean: bulk modulus 63.9 GPa, shear modulus 35.0 GPa, Young's modulus 88.8 GPa, Poisson's ratio 0.27."]}, "run_times": {"this_calculation": ["Our DFT code, BLYP relaxation in a fixed cell for the elastic constants, 4 runs (18 atoms, 108 k-points): from 7 s (4 steps) to 15 s (5 steps) on 16 vCPUs, summing to 36 s.", "Our DFT code, BLYP relaxation in a fixed cell for the elastic constants (18 atoms, 108 k-points, 1 step): 9 s on 4 vCPUs (Intel Xeon).", "Together these used 10 vCPU-minutes."]}}